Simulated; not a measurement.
{"material": "amorphous SiO₂/largely crystalline HfO₂ with an oxide layer of 50% Hg and 50% Sn", "family": "dipole layers between amorphous silica and largely crystalline hafnia", "design": {"dopant": "Hg", "codopant": "Sn", "share": 50}, "added_cations_1e14_per_cm2": {"Hg": 3.63, "Sn": 3.63}, "method": "Learned potentials made this structure. NEP89 quenched the two films, and PET-MAD relaxed them, and then, with every mass set to 25 u, melted the middle of the stack at 5000 K, held it at 3200 K for 4.5 ps, cooled it to 1400 K in 9 ps and then to 100 K, and relaxed it. r²SCAN at 500 eV (PAW, Γ point, dipole correction) then relaxed it for up to 12 steps, towards 0.12 eV/Å. Atoms tagged 0 stayed where the potentials put them, and those tagged 2 moved as one body. The undoped stacks' and crystalline oxides' values were calculated beforehand in the DFT code, with the same PAW files. A threshold shift is the vacuum step of a blank, which is the same stack with a layer of HfO₂, less this stack's.", "check_against_measurements": "This method missed its check: for six elements, differences between mean shifts were 0.32 V off, where 0.25 was allowed and predicting no change gives 0.44. That supports a large change's direction, and not its size. The other quantities are unchecked. No measured shift was compared for Hg. No measured shift was compared for Sn.", "limits": "There is no silicon channel, gate metal or fixed charge, and the layer was put at the interface by hand. The potentials have no explicit long-range electrostatics. PET-MAD's energies favour large dipoles more than r²SCAN's do, so it probably exaggerates differences between layers. The slab's free faces can set its gap. The melt's height is fixed by an assumed volume for each oxide, which the added thickness mostly repeats.", "note": "This is one small glass. Its step scatters from glass to glass by 0.6 to 1.2 V, depending on the layer, so only the mean of many is a prediction. A state's shares are as the DFT code divides it among the atoms, and another division would give other shares.", "zero_of_the_shifts": "The blank only adds HfO₂ to HfO₂, which should shift nothing, yet its vacuum step lies 0.26 ± 0.05 V from that of the stack with no layer, for an unknown cause. So the zero of these shifts is unsure by about that much, and those from the blank were mostly more negative than the measured ones.", "threshold_shift_of_all_cells_V": {"mean": -0.387, "standard_error": 0.074, "cells": 104, "mean_from_the_stack_with_no_layer": -0.126}, "r2SCAN": {"vacuum_step_hafnia_less_silica_eV": -0.831, "slab_gap_eV": 2.501, "highest_filled_state_shares": {"Si": 0.0, "O": 0.91, "Hf": 0.04, "Sn": 0.0, "Hg": 0.04}, "lowest_empty_state_shares": {"Si": 0.02, "O": 0.52, "Hf": 0.06, "Sn": 0.09, "Hg": 0.31}, "threshold_shift_V": -1.086, "largest_force_left_eV_per_angstrom": 0.093, "dopants": {"Hg": {"effective_coordination_number": 2.57, "oxygen_bond_angstrom": 2.116, "share_of_its_oxygens_on_Si": 0.09, "share_of_its_oxygens_on_Hf": 0.91}, "Sn": {"effective_coordination_number": 4.63, "oxygen_bond_angstrom": 1.987, "share_of_its_oxygens_on_Si": 0.29, "share_of_its_oxygens_on_Hf": 0.59}}, "Si_O_Si_bridges": 44, "oxygens_on_one_Si": 8, "O_O_bonds": 0}, "structure_from_the_learned_potentials": {"cell_angstrom": [10.5, 10.5, 29.0], "elements": "Si Si O O Si O Si O O O O O Si O O O Si O O O O Si O O Si O O O O O Si O O O O O O Si O O Si O O O Si O O O O O O Si O Si O O O Si O Si Si O Si Si Si Si Si O Si O Si O O O O Hf O Hf O O Hf O O Hf Hf Hf O Hf Hf O Hf O O O O O O O O Hf Hf O O O Hf Hf O Hf O O O O O Hf O O Hf Hf O O O Hf O O O O O Hf O O O Hf Hf O O O O Hf Hf Hf O O O O O Sn Hg Sn Hg O Sn O O O O Sn O O O O O O Hg Hg", "tags": "11101100101010010100111100111001100011101110011100100000011110100000011022212222111112112111122221212221221222112112221111211121112221221121212111111111111111111111", "positions_angstrom": [[9.981, 7.107, 11.487], [9.478, 4.168, 11.29], [9.542, 7.547, 9.968], [8.092, 8.083, 7.677], [0.08, 2.343, 8.886], [1.051, 0.518, 11.512], [3.524, 4.917, 7.702], [3.116, 3.634, 6.758], [5.118, 9.318, 10.053], [4.098, 6.416, 5.211], [3.732, 4.964, 12.133], [0.769, 2.7, 5.782], [2.19, 8.113, 10.995], [2.774, 8.664, 6.181], [2.64, 6.227, 7.344], [7.686, 1.351, 9.61], [5.498, 5.743, 5.843], [10.177, 3.126, 10.242], [1.29, 6.825, 5.255], [4.812, 10.078, 5.775], [5.527, 7.944, 12.508], [3.944, 5.455, 10.596], [8.954, 7.491, 12.692], [3.432, 0.793, 10.616], [6.309, 0.128, 5.969], [5.06, 5.32, 7.35], [6.952, 7.342, 10.431], [3.209, 6.961, 10.496], [3.314, 4.651, 9.304], [6.863, 2.955, 7.412], [2.055, 2.389, 6.738], [5.161, 1.616, 9.181], [2.962, 9.151, 11.99], [10.346, 6.828, 7.596], [1.585, 2.335, 8.296], [8.13, 5.674, 8.69], [1.394, 9.055, 9.863], [8.049, 0.452, 10.931], [4.408, 4.261, 15.697], [6.619, 6.899, 5.787], [2.06, 1.637, 14.362], [10.442, 0.728, 9.026], [9.763, 3.62, 12.782], [3.594, 10.123, 8.21], [2.75, 7.057, 5.95], [5.538, 5.328, 10.185], [7.918, 4.644, 11.006], [9.358, 9.979, 10.837], [6.418, 1.572, 5.21], [9.166, 7.465, 5.355], [2.985, 0.967, 13.216], [3.431, 10.082, 6.604], [10.021, 4.987, 5.844], [7.791, 7.989, 6.07], [2.642, 0.963, 6.24], [6.151, 4.342, 5.236], [6.517, 0.387, 7.554], [6.114, 8.566, 11.122], [6.056, 2.128, 16.247], [4.397, 0.187, 9.49], [2.619, 0.236, 11.861], [9.66, 3.036, 7.765], [7.104, 5.729, 10.065], [9.029, 7.041, 8.516], [10.364, 6.546, 5.985], [6.956, 3.012, 5.779], [6.589, 1.735, 8.44], [8.534, 3.008, 5.383], [9.867, 3.431, 6.19], [10.304, 5.541, 11.302], [0.342, 10.262, 10.246], [7.341, 9.453, 5.516], [5.968, 7.403, 23.784], [8.36, 9.152, 21.777], [3.161, 0.402, 23.732], [3.315, 4.82, 14.149], [5.639, 2.152, 21.973], [9.777, 0.398, 22.262], [5.968, 0.403, 23.784], [3.111, 9.153, 21.775], [0.044, 7.28, 18.438], [4.113, 2.051, 18.001], [9.618, 0.498, 20.152], [2.707, 2.079, 19.56], [5.113, 3.955, 17.67], [7.112, 9.152, 23.362], [1.514, 5.573, 18.036], [8.358, 2.001, 19.689], [4.526, 7.402, 22.258], [1.676, 3.905, 19.963], [3.01, 8.993, 19.612], [8.887, 3.06, 15.225], [3.561, 6.93, 14.698], [5.639, 5.652, 21.972], [3.11, 2.153, 21.775], [0.719, 0.399, 23.788], [3.11, 5.655, 21.775], [3.496, 8.215, 17.709], [8.409, 3.903, 23.736], [0.156, 3.975, 18.551], [1.864, 5.649, 23.362], [5.968, 3.903, 23.786], [0.389, 9.151, 21.974], [8.452, 0.413, 14.85], [7.113, 5.651, 23.363], [1.864, 2.15, 23.362], [1.94, 0.16, 19.412], [7.113, 2.151, 23.363], [0.718, 3.9, 23.79], [3.159, 3.902, 23.73], [6.839, 8.235, 18.985], [4.315, 7.318, 20.074], [8.36, 2.153, 21.778], [2.497, 6.761, 16.56], [9.178, 2.63, 17.831], [3.16, 7.402, 23.734], [9.776, 7.4, 22.263], [4.527, 3.903, 22.258], [7.787, 0.449, 18.033], [9.516, 5.61, 18.043], [9.46, 3.722, 20.154], [2.914, 5.599, 19.658], [0.388, 5.65, 21.976], [8.211, 1.521, 12.112], [0.947, 7.644, 11.908], [9.397, 7.559, 20.144], [0.388, 2.15, 21.977], [5.458, 7.401, 17.895], [4.223, 3.974, 19.79], [4.237, 0.412, 20.154], [0.72, 7.4, 23.787], [1.865, 9.149, 23.361], [9.776, 3.9, 22.263], [5.969, 7.608, 15.996], [8.409, 7.402, 23.737], [8.409, 0.401, 23.735], [1.28, 2.3, 18.05], [8.338, 9.344, 19.642], [4.528, 0.404, 22.259], [7.973, 1.657, 16.48], [5.638, 9.153, 21.972], [5.164, 10.068, 17.558], [8.36, 5.654, 21.777], [3.971, 5.734, 17.832], [1.67, 7.501, 19.72], [5.032, 8.23, 14.391], [10.418, 4.431, 15.214], [4.536, 0.778, 16.127], [8.732, 9.149, 13.799], [1.604, 5.523, 15.124], [9.357, 1.89, 13.621], [2.656, 1.133, 15.782], [5.044, 10.159, 14.581], [2.17, 3.213, 14.114], [0.529, 1.127, 14.304], [5.744, 0.861, 18.926], [6.405, 5.488, 18.084], [9.709, 9.132, 18.106], [7.008, 9.861, 11.521], [0.958, 7.859, 16.726], [7.029, 0.419, 20.35], [6.567, 2.747, 18.845], [7.687, 5.654, 19.727], [0.366, 0.359, 17.733]]}, "structure_after_r2SCAN": {"cell_angstrom": [10.5, 10.5, 29.0], "elements": "Si Si O O Si O Si O O O O O Si O O O Si O O O O Si O O Si O O O O O Si O O O O O O Si O O Si O O O Si O O O O O O Si O Si O O O Si O Si Si O Si Si Si Si Si O Si O Si O O O O Hf O Hf O O Hf O O Hf Hf Hf O Hf Hf O Hf O O O O O O O O Hf Hf O O O Hf Hf O Hf O O O O O Hf O O Hf Hf O O O Hf O O O O O Hf O O O Hf Hf O O O O Hf Hf Hf O O O O O Sn Hg Sn Hg O Sn O O O O Sn O O O O O O Hg Hg", "tags": "11101100101010010100111100111001100011101110011100100000011110100000011022212222111112112111122221212221221222112112221111211121112221221121212111111111111111111111", "positions_angstrom": [[10.018, 7.078, 11.447], [9.486, 4.162, 11.217], [9.549, 7.577, 9.954], [8.092, 8.083, 7.677], [0.073, 2.306, 8.859], [1.083, 0.576, 11.415], [3.524, 4.917, 7.702], [3.116, 3.634, 6.758], [5.166, 9.339, 9.994], [4.098, 6.416, 5.211], [3.675, 4.95, 12.064], [0.769, 2.7, 5.782], [2.209, 8.126, 10.977], [2.774, 8.664, 6.181], [2.64, 6.227, 7.344], [7.698, 1.329, 9.572], [5.498, 5.743, 5.843], [10.165, 3.063, 10.22], [1.29, 6.825, 5.255], [4.812, 10.078, 5.775], [5.513, 7.908, 12.408], [3.942, 5.475, 10.561], [9.01, 7.428, 12.672], [3.487, 0.802, 10.604], [6.309, 0.128, 5.969], [5.06, 5.32, 7.35], [6.971, 7.346, 10.373], [3.254, 7.002, 10.465], [3.303, 4.652, 9.291], [6.863, 2.955, 7.412], [2.055, 2.389, 6.738], [5.159, 1.64, 9.156], [2.945, 9.186, 11.987], [10.346, 6.828, 7.596], [1.585, 2.335, 8.296], [8.13, 5.674, 8.69], [1.398, 9.054, 9.852], [8.039, 0.453, 10.908], [4.27, 4.33, 15.538], [6.619, 6.899, 5.787], [1.941, 1.648, 14.28], [10.432, 0.686, 8.95], [9.787, 3.62, 12.696], [3.594, 10.123, 8.21], [2.75, 7.057, 5.95], [5.539, 5.334, 10.176], [7.922, 4.647, 10.985], [9.384, 10.028, 10.858], [6.418, 1.572, 5.21], [9.166, 7.465, 5.355], [2.953, 1.081, 13.147], [3.431, 10.082, 6.604], [10.021, 4.987, 5.844], [7.791, 7.989, 6.07], [2.642, 0.963, 6.24], [6.151, 4.342, 5.236], [6.517, 0.387, 7.554], [6.132, 8.563, 11.064], [5.899, 2.14, 15.989], [4.422, 0.197, 9.463], [2.63, 0.28, 11.824], [9.66, 3.036, 7.765], [7.104, 5.728, 10.049], [9.029, 7.041, 8.516], [10.364, 6.546, 5.985], [6.956, 3.012, 5.779], [6.589, 1.735, 8.44], [8.534, 3.008, 5.383], [9.867, 3.431, 6.19], [10.334, 5.52, 11.17], [0.35, 10.269, 10.206], [7.341, 9.453, 5.516], [5.738, 7.547, 23.527], [8.131, 9.296, 21.52], [2.931, 0.546, 23.475], [3.157, 4.849, 14.032], [5.409, 2.297, 21.716], [9.548, 0.543, 22.006], [5.738, 0.547, 23.528], [2.881, 9.298, 21.518], [-0.201, 7.41, 18.155], [3.916, 2.172, 17.778], [9.403, 0.636, 19.891], [2.48, 2.203, 19.299], [4.904, 4.095, 17.522], [6.882, 9.296, 23.105], [1.271, 5.737, 17.79], [8.143, 2.142, 19.456], [4.296, 7.547, 22.001], [1.464, 4.035, 19.664], [2.788, 9.136, 19.346], [8.74, 3.101, 15.024], [3.4, 6.982, 14.501], [5.409, 5.796, 21.715], [2.88, 2.298, 21.518], [0.489, 0.543, 23.531], [2.88, 5.8, 21.519], [3.272, 8.347, 17.428], [8.179, 4.048, 23.48], [-0.085, 4.109, 18.281], [1.634, 5.794, 23.106], [5.738, 4.048, 23.529], [0.159, 9.295, 21.718], [8.376, 0.406, 14.72], [6.883, 5.796, 23.106], [1.634, 2.294, 23.106], [1.715, 0.291, 19.152], [6.883, 2.296, 23.106], [0.488, 4.045, 23.534], [2.929, 4.046, 23.474], [6.622, 8.34, 18.793], [4.094, 7.468, 19.809], [8.13, 2.298, 21.521], [2.258, 6.908, 16.317], [8.935, 2.76, 17.597], [2.93, 7.547, 23.477], [9.546, 7.544, 22.006], [4.297, 4.048, 22.002], [7.561, 0.556, 17.839], [9.274, 5.738, 17.753], [9.255, 3.865, 19.899], [2.669, 5.746, 19.408], [0.158, 5.794, 21.719], [8.114, 1.577, 12.04], [0.987, 7.598, 11.879], [9.191, 7.698, 19.879], [0.158, 2.295, 21.721], [5.236, 7.525, 17.703], [4.007, 4.125, 19.559], [4.003, 0.558, 19.918], [0.49, 7.544, 23.53], [1.635, 9.293, 23.105], [9.546, 4.044, 22.007], [5.848, 7.681, 15.821], [8.179, 7.547, 23.48], [8.18, 0.545, 23.478], [1.037, 2.408, 17.782], [8.112, 9.477, 19.396], [4.298, 0.548, 22.003], [7.804, 1.703, 16.263], [5.409, 9.297, 21.715], [4.961, 10.141, 17.42], [8.13, 5.799, 21.521], [3.742, 5.864, 17.61], [1.447, 7.655, 19.435], [4.894, 8.258, 14.23], [10.248, 4.509, 15.026], [4.396, 0.81, 15.941], [8.756, 9.107, 13.766], [1.422, 5.61, 14.893], [9.302, 1.894, 13.512], [2.488, 1.045, 15.677], [4.9, 10.18, 14.402], [1.998, 3.231, 14.115], [0.447, 1.056, 14.125], [5.532, 0.996, 18.735], [6.205, 5.621, 17.867], [9.471, 9.265, 17.821], [7.038, 9.832, 11.504], [0.696, 7.976, 16.412], [6.812, 0.548, 20.148], [6.342, 2.882, 18.648], [7.452, 5.785, 19.505], [0.133, 0.477, 17.478]]}, "run_times": ["melt and quench of 2 cells with the learned potential PET-MAD, 64 runs (164 atoms): 2,399 to 5,592 s each on 4 vCPUs (AMD EPYC, Intel Xeon).", "r²SCAN relaxation, 123 runs (164 atoms): 128 to 1,615 s each on 16 vCPUs (AMD EPYC, Intel Xeon).", "HSE06 single point, 4 runs (164 atoms): 412 to 1,012 s each on 16 vCPUs (AMD EPYC, Intel Xeon)."]}